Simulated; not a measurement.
{"formula": "VMn2Ga5", "space_group": "I4/mmm", "property": "orbital make-up of the electronic states", "method": {"name": "r²SCAN, with Löwdin's projections of the states", "program": "our DFT code", "known_error": "In our tests on 61 crystals, our DFT code and VASP agreed within 0.05 eV on a centre and 1 point on a share nine times in ten, but another choice of orbitals often changes a share by 10 to 60% of itself, and typically moves a centre by 0.1 eV, or by 0.3 for an early metal's d and 0.7 for a metal's p."}, "notes": ["Our DFT code projects the states on free atoms' orbitals, made orthogonal by Löwdin's method, and our own script averages over energy, so counts and shares are approximate.", "A shell's centre is the mean energy of the middle 80% of its filled states, over all its element's atoms, and its marks are the means around their 10% and 90% points. Its count includes its share of the bonds, so a formally empty shell has one too.", "Energies are from the Fermi level, and states are counted down to −12 eV, or −17 for V 3d, Ga 4s and Ga 4p. A shell may have gaps between its marks, so its centre is a mean and needn't be a level. Weight in a distant band can pull a mark far out, and the centre too.", "Densities of states are of both spins, and are converged to about 5%, except beside narrow peaks and in dips. Those at the Fermi level are averaged over about 0.1 eV, so beside a steep edge they take in its tail.", "The rest of the states lies in shells that aren't named, such as most elements' outer s, or in no orbital, as between the atoms. Most metals' empty p shells aren't projected on, so their neighbours' counts and shares take in part of that weight.", "The remaining notes are on the crystal's structure and ground state.", "r²SCAN can give a metal moments that are too large, or that the real one lacks, and can choose the wrong order."], "structure": {"cell": {"a": 3.897, "c": 15.225}, "sites": [["V", "2a", 0, 0, 0], ["Mn", "4e", 0, 0, 0.2423], ["Ga", "2b", 0, 0, 0.5], ["Ga", "8g", 0, 0.5, 0.1303]], "relaxed_in": "r²SCAN", "starting_structure": "a calculated one from the Alexandria database"}, "values": {"filled_shells": {"V 3d": {"electrons_per_atom": 4.0, "centre_eV": -1.47, "lower_mark_eV": -4.4, "upper_mark_eV": -0.2}, "Mn 3d": {"electrons_per_atom": 5.8, "centre_eV": -2.57, "lower_mark_eV": -4.5, "upper_mark_eV": -0.7}, "Ga 4s": {"electrons_per_atom": 1.1, "centre_eV": -7.07, "lower_mark_eV": -10.8, "upper_mark_eV": -2.6}, "Ga 4p": {"electrons_per_atom": 2.3, "centre_eV": -4.27, "lower_mark_eV": -9.2, "upper_mark_eV": -1.1}}, "states_at_the_fermi_level_per_eV_per_atom": 0.41, "mean_states_per_eV_per_atom_in_ranges_from_the_fermi_level": {"−1.5 to 0 eV": 0.55, "−0.3 to 0 eV": 0.53, "0 to 0.3 eV": 0.36, "0 to 1.5 eV": 0.43}, "shares_at_the_fermi_level_percent": {"V 3d": 37, "Mn 3d": 33, "Ga 4p": 21, "Ga 4s": 4, "the rest": 5}, "states_at_the_fermi_level_per_eV_per_atom_of_its_element": {"V 3d": 1.19, "Mn 3d": 0.54, "Ga 4s": 0.026, "Ga 4p": 0.14}}, "ground_state": {"method": "r²SCAN", "program": "our DFT code", "energy_above_hull_meV_per_atom": 81, "magnetic_order": "ferrimagnetic"}, "notes_on_the_results": {"notes": ["Within 1.5 eV of the Fermi level the density of states, per eV and atom and averaged over about 0.1 eV, is highest (0.78) at −0.35 eV. Within 1.5 eV of the Fermi level it is lowest (0.32) at +0.30 eV."]}, "run_times": {"this_property": ["Our DFT code, r²SCAN single point with density of states (8 atoms, 10×10×10 k-mesh, 17×17×17 k-mesh for the density of states, spin-polarised): 65 s on 16 vCPUs (Intel Xeon)."]}}